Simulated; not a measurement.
{"formula": "Ag9Ge2O8(NO3)", "space_group": "P1", "property": "electric field gradients and quadrupole couplings", "method": {"name": "r²SCAN", "program": "dft", "known_error": "In our tests on 74 crystals, 83 quadrupole couplings of various elements lay typically 10% from the measured ones, and within 25% four times in five, though small ones can be far off."}, "notes": ["The gradients are for atoms at rest. Vzz is the tensor's principal value of largest size. A coupling is the size of eQVzz/h, for the isotope's tabulated quadrupole moment Q (Stone, IAEA, INDC(NDS)-0833, 2021). A site's number counts its element's sites in the structure's order.", "The remaining notes are on the crystal's structure and ground state.", "r²SCAN puts Cu's and Ag's filled d levels too high, so such a compound's gap is typically 0.8 to 1.5 eV too narrow, and can close."], "caution": "Some of these results are doubtful; see the notes after them.", "structure": {"cell": {"a": 5.896, "b": 6.837, "c": 8.711, "alpha": 104.26, "beta": 96.88, "gamma": 98.97}, "sites": [["Ag", "1a", 0, 0, 0], ["Ag", "1a", 0.0235, 0.5895, 0.0399], ["Ag", "1a", 0.1722, 0.3197, 0.666], ["Ag", "1a", 0.2872, 0.8272, 0.6803], ["Ag", "1a", 0.2897, 0.5023, 0.3967], ["Ag", "1a", 0.5108, 0.8052, 0.0177], ["Ag", "1a", 0.7231, 0.0848, 0.6505], ["Ag", "1a", 0.7349, 0.7635, 0.3556], ["Ag", "1a", 0.8439, 0.271, 0.3748], ["Ge", "1a", 0.2724, 0.9788, 0.3395], ["Ge", "1a", 0.7464, 0.612, 0.7003], ["N", "1a", 0.5091, 0.3109, 0.0326], ["O", "1a", 0.1065, 0.7268, 0.2985], ["O", "1a", 0.1095, 0.1319, 0.2544], ["O", "1a", 0.3482, 0.0837, 0.5486], ["O", "1a", 0.3757, 0.191, 0.9115], ["O", "1a", 0.4357, 0.4556, 0.1197], ["O", "1a", 0.4856, 0.6201, 0.78], ["O", "1a", 0.5333, 0.9744, 0.2599], ["O", "1a", 0.6717, 0.5097, 0.4913], ["O", "1a", 0.7144, 0.2881, 0.0667], ["O", "1a", 0.9051, 0.4559, 0.7854], ["O", "1a", 0.9143, 0.864, 0.7428]], "relaxed_in": "r²SCAN", "starting_structure": "a calculated one from the Materials Project"}, "values": {"sites": {"Ag1": {"Vzz_1e21_V_per_m2": -15.8, "asymmetry": 0.19}, "Ag2": {"Vzz_1e21_V_per_m2": -15.5, "asymmetry": 0.19}, "Ag3": {"Vzz_1e21_V_per_m2": -11.4, "asymmetry": 0.91}, "Ag4": {"Vzz_1e21_V_per_m2": 12.4, "asymmetry": 0.54}, "Ag5": {"Vzz_1e21_V_per_m2": -8.42, "asymmetry": 0.94}, "Ag6": {"Vzz_1e21_V_per_m2": -17.1, "asymmetry": 0.44}, "Ag7": {"Vzz_1e21_V_per_m2": 11.1, "asymmetry": 0.78}, "Ag8": {"Vzz_1e21_V_per_m2": 12.7, "asymmetry": 0.49}, "Ag9": {"Vzz_1e21_V_per_m2": 11.1, "asymmetry": 0.97}, "Ge1": {"Vzz_1e21_V_per_m2": 0.54, "asymmetry": 0.88, "isotope": "73Ge", "quadrupole_coupling_size_MHz": 2.57, "highest_NQR_line_MHz": 0.4}, "Ge2": {"Vzz_1e21_V_per_m2": -0.64, "asymmetry": 0.89, "isotope": "73Ge", "quadrupole_coupling_size_MHz": 3.01, "highest_NQR_line_MHz": 0.468}, "N": {"Vzz_1e21_V_per_m2": -1.4, "asymmetry": 0.05, "Vzz_axis": "at 89° to its shortest bond (to O)", "isotope": "14N", "quadrupole_coupling_size_MHz": 0.692, "highest_NQR_line_MHz": 0.528}, "O1": {"Vzz_1e21_V_per_m2": 5.77, "asymmetry": 0.56, "isotope": "17O", "quadrupole_coupling_size_MHz": 3.57, "highest_NQR_line_MHz": 1.02}, "O2": {"Vzz_1e21_V_per_m2": -7.79, "asymmetry": 0.73, "isotope": "17O", "quadrupole_coupling_size_MHz": 4.82, "highest_NQR_line_MHz": 1.33}, "O3": {"Vzz_1e21_V_per_m2": -6.41, "asymmetry": 0.99, "isotope": "17O", "quadrupole_coupling_size_MHz": 3.97, "highest_NQR_line_MHz": 1.05}, "O4": {"Vzz_1e21_V_per_m2": 21.4, "asymmetry": 0.86, "isotope": "17O", "quadrupole_coupling_size_MHz": 13.2, "highest_NQR_line_MHz": 3.58}, "O5": {"Vzz_1e21_V_per_m2": 21.4, "asymmetry": 0.82, "isotope": "17O", "quadrupole_coupling_size_MHz": 13.2, "highest_NQR_line_MHz": 3.61}, "O6": {"Vzz_1e21_V_per_m2": 6.63, "asymmetry": 0.44, "isotope": "17O", "quadrupole_coupling_size_MHz": 4.1, "highest_NQR_line_MHz": 1.19}, "O7": {"Vzz_1e21_V_per_m2": 6.69, "asymmetry": 0.55, "isotope": "17O", "quadrupole_coupling_size_MHz": 4.14, "highest_NQR_line_MHz": 1.18}, "O8": {"Vzz_1e21_V_per_m2": 6.54, "asymmetry": 0.92, "isotope": "17O", "quadrupole_coupling_size_MHz": 4.05, "highest_NQR_line_MHz": 1.08}, "O9": {"Vzz_1e21_V_per_m2": 21.3, "asymmetry": 0.87, "isotope": "17O", "quadrupole_coupling_size_MHz": 13.2, "highest_NQR_line_MHz": 3.57}, "O10": {"Vzz_1e21_V_per_m2": -7.38, "asymmetry": 0.88, "isotope": "17O", "quadrupole_coupling_size_MHz": 4.57, "highest_NQR_line_MHz": 1.23}, "O11": {"Vzz_1e21_V_per_m2": 5.71, "asymmetry": 0.46, "isotope": "17O", "quadrupole_coupling_size_MHz": 3.53, "highest_NQR_line_MHz": 1.02}}}, "ground_state": {"method": "r²SCAN", "program": "dft", "energy_above_hull_meV_per_atom": 3, "magnetic_order": "none"}, "notes_on_the_results": {"notes": ["By Löwdin's projections, N's p orbital along the axis of Vzz holds 1.17 electrons, and the two across it 0.98 each on average. These counts move charge from anions to cations, so they compare only between sites with like neighbours, and to about 0.03 electron. In our tests an imbalance of under 0.2 electron followed the gradient poorly.", "Where the asymmetry is near 1, Vzz's sign and axis say little."]}, "run_times": {"this_property": ["r²SCAN single point with electric field gradients (23 atoms, 140 k-points): 30 s on 16 vCPUs (AMD EPYC).", "r²SCAN single point (23 atoms, 140 k-points): 57 s on 16 vCPUs (AMD EPYC).", "Together these used 23 vCPU-minutes."]}}